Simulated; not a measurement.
{"formula": "Ca4Pd", "space_group": "I4_1/amd", "property": "relaxed structure and formation energy", "method": {"name": "r²SCAN", "program": "dft", "known_error": "On alloys and other crystals with few anions or none in our tests, it missed measured formation enthalpies by 0.05 eV per atom and volumes by 1.5% on average. Its competing phases and elements may have used any of our builds. Put on one zero, their energies agreed within 0.13 meV per atom in nine of ten, but about one magnetic run in fifty ended in another state."}, "notes": ["A learned potential took the relaxation's first steps, and DFT finished it. No distortion of lower symmetry was looked for, except any that an order of spins or orbitals brings, so the crystal may be unstable against one.", "The hull is built from a list of measured and predicted phases of these elements, in the same method. Most of those were relaxed by a learned potential and then loosely by DFT, which in a few left the potential's cell as it was.", "In our tests the cohesive energies of 22 transition metals missed by 0.4 eV per atom on average, and a compound carries its elements' errors in proportion.", "The states at the Fermi level are averaged over about 0.1 eV.", "The formation energy is relative to fcc Ca and fcc Pd (ferromagnetic in r²SCAN, unlike the real metal; the moments lower that metal by about 10 meV per Pd atom)."], "values": {"formation_energy_eV_per_atom": -0.318, "energy_above_hull_meV_per_atom": 21, "cohesive_energy_eV_per_atom": 2.8, "band_gap_eV": 0.0, "states_at_fermi_level_per_eV_per_atom": 0.62, "unenhanced_sommerfeld_coefficient_mJ_per_K2_per_mol_of_atoms": 1.46, "density_g_per_cm3": 2.5, "volume_Å3_per_atom": 35.4, "magnetic_order": "none", "dimensions_of_bonding": 3, "is_polar": false, "nearest_neighbours_Å": {"Ca–Pd": 2.85}, "neighbours": {"Ca": "2 Pd at 2.85 and 3.29 Å and 2 Ca at 3.50 and 3.68 Å", "Pd": "8 Ca (4 at 2.85 and 4 at 3.29 Å) [distorted triangular dodecahedron]"}, "lowest_mixture_of_other_formulas": [{"formula": "Ca5Pd", "space_group": "Pnma", "share_of_atoms": 0.6, "formation_energy_eV_per_atom": -0.283, "structure_is_by_analogy": true}, {"formula": "Ca3Pd", "space_group": "Pnma", "share_of_atoms": 0.4, "formation_energy_eV_per_atom": -0.424, "structure_is_from": "the Materials Project"}], "energy_above_that_mixture_meV_per_atom": 21}, "structure": {"origin_choice": 2, "cell": {"a": 9.227, "c": 8.317}, "sites": [["Ca", "16h", 0, 0.0506, 0.2027], ["Pd", "4a", 0, 0.75, 0.125]], "relaxed_in": "r²SCAN", "before_relaxation": {"source": "a calculated one, made by putting other elements into a structure from the Materials Project or the Crystallography Open Database and relaxing it with the learned potential PET-OMat", "space_group": "I4_1/amd", "origin_choice": 2, "cell": {"a": 9.218, "c": 8.295}, "sites": [["Ca", "16h", 0, 0.0525, 0.2038], ["Pd", "4a", 0, 0.75, 0.125]]}}, "notes_on_the_results": {"notes": ["Another structure of this formula, one from Alexandria in space group Ibam, lies 27 meV per atom above the crystal.", "No lower state came from starting with parallel or opposed spins. The relaxation ended with a net 0.25 μB in its cell of 10 atoms, which counts as only a trace, so the final run had no spin."]}, "run_times": {"relaxation_and_ground_state": ["The learned potential PET-MAD, first guess at the structure, which DFT may not use (10 atoms): 8 s on 4 vCPUs (Intel Xeon).", "r²SCAN single point, 8 runs (10 atoms): from 9 s (5×5×5 k-mesh, light settings) to 51 s (5×5×5 k-mesh, spin-polarised, light settings) on 4 vCPUs (AMD EPYC), summing to 4.1 min.", "r²SCAN single point (10 atoms, 5×5×5 k-mesh, spin-polarised, light settings): 15 s on 16 vCPUs (AMD EPYC).", "r²SCAN relaxation, 2 runs (10 atoms): 10 s (256 k-points, 3 steps) and 32 s (5×5×5 k-mesh, spin-polarised, 8 steps) on 16 vCPUs (AMD EPYC).", "r²SCAN single point with band energies (10 atoms, 5×5×5 k-mesh, bands at 66 k-points): 8 s on 16 vCPUs (AMD EPYC).", "Together these used 34 vCPU-minutes."]}}